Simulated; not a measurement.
{"material": "amorphous SiO₂/largely crystalline HfO₂ with an oxide layer of 75% Ba and 25% Sr", "family": "dipole layers between amorphous silica and largely crystalline hafnia", "design": {"dopant": "Sr", "codopant": "Ba", "share": 75}, "added_cations_1e14_per_cm2": {"Ba": 5.44, "Sr": 1.81}, "method": "Learned potentials made this structure. NEP89 quenched the two films, and PET-MAD relaxed them, and then, with every mass set to 25 u, melted the middle of the stack at 5000 K, held it at 3200 K for 4.5 ps, cooled it to 1400 K in 9 ps and then to 100 K, and relaxed it. r²SCAN at 500 eV (PAW, Γ point, dipole correction) then relaxed it for up to 12 steps, towards 0.12 eV/Å. Atoms tagged 0 stayed where the potentials put them, and those tagged 2 moved as one body. The undoped stacks' and crystalline oxides' values were calculated beforehand in the DFT code, with the same PAW files. A threshold shift is the vacuum step of a blank, which is the same stack with a layer of HfO₂, less this stack's.", "check_against_measurements": "This method missed its check: for six elements, differences between mean shifts were 0.32 V off, where 0.25 was allowed and predicting no change gives 0.44. That supports a large change's direction, and not its size. The other quantities are unchecked. No measured shift was compared for Ba. Measured with Sr alone, in other stacks: the most negative of five caps of unknown dose (Kirsch et al., Applied Physics Letters, 2008), whose shifts were 0.25 to 0.6 V in size (Sivasubramani et al., VLSI Symposium 2007).", "limits": "There is no silicon channel, gate metal or fixed charge, and the layer was put at the interface by hand. The potentials have no explicit long-range electrostatics. PET-MAD's energies favour large dipoles more than r²SCAN's do, so it probably exaggerates differences between layers. The slab's free faces can set its gap. The melt's height is fixed by an assumed volume for each oxide, which the added thickness mostly repeats.", "note": "This is one small glass. Its step scatters from glass to glass by 0.6 to 1.2 V, depending on the layer, so only the mean of many is a prediction. A state's shares are as the DFT code divides it among the atoms, and another division would give other shares.", "zero_of_the_shifts": "The blank only adds HfO₂ to HfO₂, which should shift nothing, yet its vacuum step lies 0.26 ± 0.05 V from that of the stack with no layer, for an unknown cause. So the zero of these shifts is unsure by about that much, and those from the blank were mostly more negative than the measured ones.", "threshold_shift_of_all_cells_V": {"mean": -1.369, "standard_error": 0.078, "cells": 128, "mean_from_the_stack_with_no_layer": -1.104}, "r2SCAN": {"vacuum_step_hafnia_less_silica_eV": -0.646, "slab_gap_eV": 3.673, "highest_filled_state_shares": {"O": 0.91, "Si": 0.0, "Hf": 0.02, "Ba": 0.06, "Sr": 0.0}, "lowest_empty_state_shares": {"O": 0.66, "Si": 0.18, "Hf": 0.01, "Ba": 0.06, "Sr": 0.1}, "threshold_shift_V": -1.298, "largest_force_left_eV_per_angstrom": 0.105, "dopants": {"Ba": {"effective_coordination_number": 5.86, "oxygen_bond_angstrom": 2.757, "share_of_its_oxygens_on_Si": 0.48, "share_of_its_oxygens_on_Hf": 0.6}, "Sr": {"effective_coordination_number": 3.99, "oxygen_bond_angstrom": 2.453, "share_of_its_oxygens_on_Si": 0.56, "share_of_its_oxygens_on_Hf": 0.44}}, "Si_O_Si_bridges": 44, "oxygens_on_one_Si": 8, "O_O_bonds": 0}, "structure_from_the_learned_potentials": {"cell_angstrom": [10.5, 10.5, 30.0], "elements": "O O O O O Si Si O Si Si Si Si O O O O O O Si O O O Si O Si Si O Si Si O O O O O O Si O O O O Si O O O O Si Si Si O O O Si Si Si O O O O O O O Si O O O Si O O Si Si O O Hf Hf O Hf Hf O Hf O O O O O Hf O O O O Hf O O Hf Hf Hf Hf Hf O Hf O O Hf Hf O O O O O O O O Hf O O Hf O Hf O O O O O Hf O O Hf O O O O O Hf O O O O Hf O Hf O O O Hf O Ba O O Ba O Ba O Sr O Ba Ba Ba Sr O O O", "tags": "1110001010101101001111000100110001011100111010110101001111011100011100002121211222111211111221211111222121112222222222212111111221222111211212221111111111111111", "positions_angstrom": [[6.239, 1.122, 11.886], [1.249, 7.957, 9.917], [9.293, 8.527, 12.853], [3.056, 2.138, 5.486], [9.836, 2.84, 7.778], [6.588, 8.017, 8.735], [9.855, 7.265, 13.776], [6.633, 6.939, 7.531], [2.798, 8.213, 9.51], [5.746, 5.693, 7.043], [4.815, 5.634, 13.428], [9.728, 3.36, 6.224], [8.775, 10.03, 10.755], [4.902, 2.836, 15.843], [7.892, 8.933, 8.58], [0.092, 3.354, 12.334], [4.562, 0.267, 6.653], [6.863, 2.815, 7.718], [10.292, 4.301, 13.68], [1.327, 4.86, 13.872], [6.902, 2.643, 13.902], [6.394, 7.387, 10.199], [1.737, 2.535, 6.319], [1.404, 1.349, 7.395], [3.181, 6.99, 6.898], [0.483, 6.486, 10.132], [0.522, 5.616, 8.727], [4.098, 9.515, 7.519], [9.227, 10.024, 12.288], [4.261, 0.606, 10.358], [2.936, 9.624, 8.671], [5.341, 8.984, 8.408], [10.031, 4.957, 6.349], [10.496, 0.598, 12.27], [1.696, 6.51, 6.497], [10.152, 2.042, 11.508], [5.453, 6.045, 11.952], [0.973, 7.398, 13.477], [3.284, 7.019, 8.533], [5.412, 4.876, 8.404], [5.683, 1.219, 10.378], [0.234, 1.878, 9.99], [5.604, 6.279, 14.624], [1.871, 3.975, 7.088], [4.07, 9.218, 15.367], [6.883, 3.196, 6.124], [1.804, 6.097, 12.914], [5.221, 2.718, 14.279], [3.531, 8.483, 6.397], [5.619, 8.676, 12.516], [0.426, 2.668, 5.363], [5.272, 7.621, 11.411], [5.512, 3.273, 8.518], [0.095, 1.511, 8.351], [9.469, 6.556, 10.545], [9.427, 5.708, 13.263], [1.45, 5.841, 11.35], [3.336, 6.328, 13.298], [6.562, 4.777, 5.994], [6.91, 0.692, 9.4], [8.194, 0.302, 13.338], [8.262, 10.33, 9.243], [9.449, 0.382, 8.253], [4.343, 6.039, 6.318], [8.344, 2.953, 5.516], [7.453, 1.64, 12.738], [5.685, 2.873, 10.058], [9.759, 3.623, 14.998], [0.892, 5.282, 7.189], [4.426, 1.811, 6.276], [4.299, 2.592, 7.7], [5.72, 2.302, 5.428], [7.419, 1.809, 24.207], [3.887, 0.586, 15.838], [2.166, 0.666, 24.626], [0.409, 8.172, 20.328], [3.918, 1.816, 24.206], [5.665, 9.417, 20.944], [0.39, 3.346, 20.446], [2.163, 5.919, 24.634], [0.416, 3.069, 22.628], [9.166, 8.359, 24.575], [6.35, 6.384, 17.587], [5.688, 0.344, 17.052], [3.752, 3.052, 20.478], [5.671, 0.665, 24.629], [5.87, 6.826, 20.541], [2.322, 5.659, 16.92], [2.272, 9.495, 20.981], [7.596, 3.078, 20.446], [0.591, 4.273, 18.705], [0.413, 5.594, 22.819], [3.914, 7.069, 24.204], [2.431, 0.252, 19.346], [9.166, 9.727, 23.097], [5.612, 5.416, 19.078], [7.475, 8.104, 20.567], [9.144, 4.292, 21.029], [8.999, 0.211, 19.153], [0.724, 7.262, 18.524], [9.164, 5.917, 24.637], [0.415, 1.812, 24.207], [5.667, 9.73, 23.101], [4.313, 1.258, 19.792], [5.666, 5.921, 24.633], [3.92, 9.294, 18.91], [9.121, 7.1, 20.143], [1.894, 1.957, 20.223], [7.418, 0.344, 22.809], [5.665, 3.107, 24.581], [9.167, 3.104, 24.589], [2.165, 9.733, 23.098], [2.163, 8.36, 24.57], [0.415, 8.32, 22.617], [7.416, 7.066, 24.206], [0.415, 0.347, 22.811], [9.166, 4.476, 23.114], [7.425, 3.067, 22.628], [5.662, 8.362, 24.576], [7.438, 9.259, 18.898], [3.917, 8.321, 22.618], [2.578, 0.794, 17.449], [2.066, 5.756, 18.853], [2.176, 4.363, 20.972], [3.927, 4.146, 18.856], [5.681, 10.446, 18.986], [4.701, 1.235, 13.954], [7.421, 8.316, 22.619], [3.915, 5.593, 22.821], [0.472, 9.914, 19.08], [3.919, 0.347, 22.813], [5.666, 4.481, 23.111], [2.168, 3.107, 24.581], [2.147, 0.824, 14.882], [7.32, 4.147, 18.813], [5.676, 3.943, 20.908], [0.414, 7.068, 24.203], [9.458, 1.978, 20.007], [3.919, 8.003, 20.501], [9.165, 0.66, 24.627], [2.09, 7.027, 20.649], [7.418, 5.593, 22.82], [2.163, 4.48, 23.11], [3.918, 3.069, 22.624], [0.604, 9.722, 16.248], [9.392, 7.559, 15.264], [3.777, 8.025, 10.814], [1.784, 3.3, 16.273], [4.686, 3.999, 13.416], [7.488, 2.417, 16.696], [3.931, 6.679, 18.933], [4.155, 7.062, 16.49], [9.121, 9.544, 20.974], [9.05, 6.066, 17.632], [3.212, 10.259, 12.536], [6.643, 8.744, 14.84], [7.709, 5.22, 11.017], [7.123, 1.346, 19.456], [8.504, 2.317, 11.655], [9.147, 0.549, 17.241]]}, "structure_after_r2SCAN": {"cell_angstrom": [10.5, 10.5, 30.0], "elements": "O O O O O Si Si O Si Si Si Si O O O O O O Si O O O Si O Si Si O Si Si O O O O O O Si O O O O Si O O O O Si Si Si O O O Si Si Si O O O O O O O Si O O O Si O O Si Si O O Hf Hf O Hf Hf O Hf O O O O O Hf O O O O Hf O O Hf Hf Hf Hf Hf O Hf O O Hf Hf O O O O O O O O Hf O O Hf O Hf O O O O O Hf O O Hf O O O O O Hf O O O O Hf O Hf O O O Hf O Ba O O Ba O Ba O Sr O Ba Ba Ba Sr O O O", "tags": "1110001010101101001111000100110001011100111010110101001111011100011100002121211222111211111221211111222121112222222222212111111221222111211212221111111111111111", "positions_angstrom": [[6.36, 1.142, 11.852], [1.302, 7.942, 9.958], [9.439, 8.494, 12.836], [3.056, 2.138, 5.486], [9.836, 2.84, 7.778], [6.588, 8.017, 8.735], [10.052, 7.244, 13.751], [6.633, 6.939, 7.531], [2.84, 8.216, 9.528], [5.746, 5.693, 7.043], [4.966, 5.565, 13.37], [9.728, 3.36, 6.224], [8.826, 9.993, 10.742], [5.15, 2.826, 15.826], [7.892, 8.933, 8.58], [0.246, 3.288, 12.356], [4.562, 0.267, 6.653], [6.863, 2.815, 7.718], [10.477, 4.255, 13.692], [1.508, 4.819, 13.844], [7.107, 2.67, 13.841], [6.454, 7.364, 10.182], [1.737, 2.535, 6.319], [1.404, 1.349, 7.395], [3.181, 6.99, 6.898], [0.571, 6.455, 10.155], [0.522, 5.616, 8.727], [4.098, 9.515, 7.519], [9.34, 9.983, 12.252], [4.333, 0.541, 10.392], [2.936, 9.624, 8.671], [5.341, 8.984, 8.408], [10.031, 4.957, 6.349], [10.615, 0.543, 12.218], [1.696, 6.51, 6.497], [10.283, 2.007, 11.496], [5.522, 5.977, 11.868], [1.156, 7.368, 13.407], [3.284, 7.019, 8.533], [5.412, 4.876, 8.404], [5.728, 1.209, 10.378], [0.317, 1.881, 9.964], [5.848, 6.189, 14.51], [1.871, 3.975, 7.088], [4.363, 9.177, 15.365], [6.883, 3.196, 6.124], [1.969, 6.045, 12.87], [5.439, 2.7, 14.261], [3.531, 8.483, 6.397], [5.748, 8.594, 12.508], [0.426, 2.668, 5.363], [5.344, 7.572, 11.394], [5.512, 3.273, 8.518], [0.095, 1.511, 8.351], [9.578, 6.525, 10.636], [9.611, 5.67, 13.296], [1.596, 5.782, 11.309], [3.496, 6.282, 13.28], [6.562, 4.777, 5.994], [6.951, 0.703, 9.388], [8.311, 0.274, 13.294], [8.282, 10.318, 9.247], [9.449, 0.382, 8.253], [4.343, 6.039, 6.318], [8.344, 2.953, 5.516], [7.588, 1.622, 12.692], [5.676, 2.853, 10.048], [9.979, 3.573, 15.019], [0.892, 5.282, 7.189], [4.426, 1.811, 6.276], [4.299, 2.592, 7.7], [5.72, 2.302, 5.428], [7.896, 1.833, 24.13], [4.227, 0.554, 15.843], [2.643, 0.69, 24.549], [0.859, 8.205, 20.266], [4.395, 1.84, 24.13], [6.138, 9.451, 20.855], [0.855, 3.346, 20.4], [2.64, 5.943, 24.557], [0.892, 3.093, 22.551], [9.643, 8.383, 24.499], [6.76, 6.378, 17.474], [6.09, 0.317, 16.959], [4.226, 3.072, 20.403], [6.148, 0.689, 24.553], [6.346, 6.861, 20.435], [2.706, 5.604, 16.874], [2.741, 9.514, 20.914], [8.071, 3.107, 20.373], [1.018, 4.276, 18.652], [0.89, 5.618, 22.743], [4.391, 7.093, 24.127], [2.891, 0.277, 19.308], [9.644, 9.751, 23.02], [6.062, 5.427, 19.0], [7.942, 8.138, 20.499], [9.616, 4.314, 20.951], [9.454, 0.251, 19.083], [1.169, 7.287, 18.45], [9.641, 5.941, 24.56], [0.892, 1.836, 24.13], [6.144, 9.754, 23.024], [4.774, 1.281, 19.7], [6.143, 5.945, 24.556], [4.375, 9.31, 18.842], [9.58, 7.125, 20.084], [2.37, 1.972, 20.191], [7.895, 0.368, 22.732], [6.142, 3.132, 24.504], [9.644, 3.128, 24.512], [2.642, 9.757, 23.021], [2.64, 8.384, 24.493], [0.892, 8.344, 22.54], [7.894, 7.09, 24.129], [0.892, 0.371, 22.734], [9.642, 4.5, 23.038], [7.902, 3.091, 22.551], [6.139, 8.386, 24.499], [7.906, 9.29, 18.815], [4.394, 8.345, 22.541], [2.945, 0.828, 17.414], [2.485, 5.761, 18.815], [2.647, 4.398, 20.872], [4.418, 4.135, 18.773], [6.143, 10.462, 18.915], [4.979, 1.191, 13.956], [7.898, 8.34, 22.543], [4.392, 5.618, 22.744], [0.929, 9.936, 19.023], [4.396, 0.371, 22.737], [6.143, 4.506, 23.035], [2.645, 3.131, 24.504], [2.464, 0.751, 14.866], [7.786, 4.169, 18.735], [6.148, 3.977, 20.832], [0.891, 7.092, 24.126], [9.916, 1.994, 19.964], [4.374, 8.018, 20.428], [9.642, 0.685, 24.55], [2.535, 7.057, 20.577], [7.895, 5.617, 22.743], [2.64, 4.504, 23.033], [4.395, 3.093, 22.548], [1.007, 9.624, 16.276], [9.645, 7.569, 15.246], [3.852, 7.998, 10.804], [2.052, 3.249, 16.274], [4.835, 3.933, 13.37], [7.836, 2.434, 16.622], [4.361, 6.667, 18.88], [4.523, 6.992, 16.436], [9.588, 9.57, 20.895], [9.47, 6.051, 17.604], [3.398, 10.166, 12.649], [6.913, 8.691, 14.824], [7.849, 5.188, 11.158], [7.58, 1.383, 19.35], [8.644, 2.289, 11.614], [9.62, 0.618, 17.186]]}, "run_times": ["melt and quench of 2 cells with the learned potential PET-MAD, 64 runs (160 atoms): 3,698 to 8,943 s each on 4 vCPUs (AMD EPYC, Intel Xeon).", "r²SCAN relaxation, 128 runs (160 atoms): 133 to 767 s each on 16 vCPUs (AMD EPYC, Intel Xeon).", "HSE06 single point, 4 runs (160 atoms): 456 to 1,087 s each on 16 vCPUs (AMD EPYC, Intel Xeon)."]}